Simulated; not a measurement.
{"formula": "Sc4Ti2N3S3", "space_group": "C2/c", "property": "band gap", "method": {"name": "HSE06, without phonons or spin–orbit coupling", "program": "dft", "known_error": "In our tests HSE06 closed several narrow gaps, of up to 0.3 eV, and an optical one of 0.75 eV. A zero can also be false where the real crystal has a lower symmetry."}, "notes": ["The calculation keeps the crystal's symmetry, so it could miss a gap that needs orbitals or charges to order, or atoms to pair."], "values": {"band_gap_eV": 0.0}, "structure": {"cell": {"a": 9.872, "b": 5.711, "c": 11.983, "beta": 105.86}, "sites": [["Sc", "8f", 0.1175, 0.0818, 0.1023], ["Sc", "8f", 0.2151, 0.0835, 0.3977], ["Ti", "8f", 0.0516, 0.4176, 0.9082], ["N", "4c", 0.25, 0.25, 0], ["N", "8f", 0.0822, 0.2534, 0.4999], ["S", "4e", 0, 0.9007, 0.25], ["S", "8f", 0.159, 0.4236, 0.2495]], "relaxed_in": "r²SCAN", "starting_structure": "a calculated one from the Open Quantum Materials Database"}, "ground_state": {"method": "r²SCAN", "program": "dft", "energy_above_hull_meV_per_atom": 90, "band_gap_eV": 0.0, "magnetic_order": "none"}, "run_times": {"this_property": ["HSE06 single point with band energies (24 atoms, 50 k-points, bands at 7 k-points): 1.8 min on 16 vCPUs (Intel Xeon).", "HSE06 single point (24 atoms, 50 k-points): 63 s on 16 vCPUs (Intel Xeon).", "Together these used 46 vCPU-minutes."]}}